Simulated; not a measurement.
{"formula": "C12H9Cl2CuN3S", "space_group": "Cc", "property": "refractive index and optical absorption", "method": {"name": "r²SCAN+rVV10 by independent particles, moved to HSE06's gap, without excitons, local fields, phonons or spin–orbit coupling", "program": "dft", "known_error": "We have no test on magnets, and in our tests on 54 other crystals with direct gaps over 1.2 eV, it missed the refractive index measured below the gap by 3% on average."}, "notes": ["The onsets share the error of HSE06's gap. In our tests on 44 magnetic insulators of 3d metals, HSE06 missed the measured gap, mostly an edge of absorption, by 0.7 eV on average, and was usually too wide.", "Coordinates of k are in the reciprocal axes of the conventional cell.", "The remaining notes are on the crystal's structure and ground state.", "r²SCAN binds monovalent Cu in halides too weakly against divalent Cu and the metal, by 0.3 to 0.5 eV for each Cu atom in our tests against measurement. So it makes the real CuCl, CuBr and CuI unstable, and halides with less Cu too stable.", "Without a U, the gap in r²SCAN+rVV10 of a compound with moments on an open d shell can be several times too narrow.", "r²SCAN+rVV10 can choose the wrong magnetic order, or give one to a crystal that really has none."], "caution": "Some of these results are doubtful; see the notes after them.", "values": {"refractive_index_at_long_wavelengths": 1.97, "electronic_permittivity": 3.88, "refractive_index_at_589_nm": 2.18, "refractive_index_at_589_nm_by_polarisation": {"at 37° from c": 2.03, "along b": 2.2, "at 11° from a": 2.32}, "birefringence_at_long_wavelengths": 0.442, "birefringence_at_589_nm": 0.296, "abbe_number": null, "onset_of_direct_absorption_at_1_per_μm_eV": 1.95, "onset_above_band_gap_eV": 0.08, "onset_of_direct_absorption_at_10_per_μm_eV": 2.23, "direct_absorption_at_589_nm_per_μm": 6.6, "efficiency_of_an_ideal_solar_cell_0.5_μm_thick_by_direct_absorption_percent": 15.6}, "structure": {"cell": {"a": 8.982, "b": 22.102, "c": 6.896, "beta": 116.38}, "sites": [["Cu", "4a", -0.0004, 0.0826, -0.0081], ["C", "4a", 0.0203, 0.4204, 0.7678], ["C", "4a", 0.0708, 0.3611, 0.7638], ["C", "4a", 0.1019, 0.1721, 0.5186], ["C", "4a", 0.1574, 0.1142, 0.596], ["C", "4a", 0.2159, 0.2169, 0.535], ["C", "4a", 0.2808, 0.0076, 0.183], ["C", "4a", 0.2865, 0.1694, 0.1168], ["C", "4a", 0.3262, 0.1003, 0.6781], ["C", "4a", 0.352, 0.0683, 0.1942], ["C", "4a", 0.3837, 0.2029, 0.619], ["C", "4a", 0.4394, 0.1444, 0.6876], ["C", "4a", 0.4531, 0.1844, 0.1888], ["N", "4a", 0.1191, 0.0053, 0.1059], ["N", "4a", 0.2371, 0.1128, 0.1191], ["N", "4a", 0.3821, 0.0411, 0.745], ["H", "4a", 0.0701, 0.3669, 0.2493], ["H", "4a", 0.1124, 0.4562, 0.8253], ["H", "4a", 0.1744, 0.2624, 0.479], ["H", "4a", 0.2015, 0.3516, 0.8187], ["H", "4a", 0.1889, 0.2031, 0.0536], ["H", "4a", 0.471, 0.2375, 0.6253], ["H", "4a", 0.4868, 0.2313, 0.1861], ["H", "4a", 0.4704, 0.3178, 0.951], ["H", "4a", 0.5082, 0.0354, 0.8144], ["S", "4a", 0.0169, 0.0598, 0.605], ["Cl", "4a", 0.2767, 0.4506, 0.5305], ["Cl", "4a", 0.3778, 0.3327, 0.3175]], "relaxed_in": "r²SCAN+rVV10", "starting_structure": "a measured one from the Crystallography Open Database"}, "ground_state": {"method": "r²SCAN+rVV10", "program": "dft", "energy_above_hull_meV_per_atom": 274, "magnetic_order": "ferromagnetic", "kind_of_order_is_decided_in_this_method": false}, "notes_on_the_results": {"notes": ["Every transition is moved up by 1.29 eV, which makes the least direct gap 1.95 eV, as in HSE06. The band gap in HSE06 is 1.87 eV, and without phonons nothing is absorbed between the two.", "The transition across r²SCAN+rVV10's least direct gap, at the zone-boundary point k = (0.5, 0.5, 0), is weak: its Kane energy 2|p|²/m is 0.02 eV, as a mean over polarisations. The first transition at that point whose mean Kane energy is 1 eV or more lies 2.72 eV higher.", "Some polarisation reaches 1 per μm at 1.95 eV, and at 2.10 eV all of them do, a spread of 0.15 eV. The first polarisation lies along b and the last at 51° from c, 90° apart.", "Up to 9 eV, the mean ε₂, smoothed by 0.1 eV, has 7 peaks, of which the lowest in energy and the most prominent are 1.4 at 2.2 eV, 4.6 at 4.7 eV, 3.7 at 5.3 eV and 4.0 at 6.4 eV.", "Light of 589 nm lies above the direct gap, so the index there is the real part of a complex one, which we haven't tested and which can change fast with the wavelength. The mean index doesn't rise from 656 nm to 486, where it is 2.18 and 1.94, so it has no Abbe number.", "Sunlight (AM1.5G) offers 17.8 mA/cm² above the band gap of 1.87 eV, of which a film 500 nm thick on a mirror, with no reflection at its front, absorbs 10.9 by direct transitions. With only the radiative loss of a perfect absorber with that gap, a film's efficiency would be 15.6%. That is as uncertain as the absorption near the edge.", "The shift exceeds the gap that it corrects, so the strength of the absorption near the edge is uncertain. Where that absorption is strong, the index is uncertain too, even at long wavelengths. In a magnet one shift for all transitions is crude, and those within an ion's own shell, which colour many such crystals, are missing. Local fields would lower the index and the absorption most for light polarised perpendicular to its chains.", "The remaining notes are on the crystal's structure and ground state.", "The magnetic order is undecided, since the lowest states are too close to rank with confidence."]}, "run_times": {"this_property": ["HSE06 single point with band energies (56 atoms, 12 k-points, bands at 4 k-points, spin-polarised): 99 s on 32 vCPUs (Intel Xeon).", "r²SCAN+rVV10 single point with independent-particle optics (56 atoms, 80 k-points, 40-point k-mesh for the optics, 255 bands, k·p interpolation between the k-points, spin-polarised): 2.7 min on 16 vCPUs (AMD EPYC).", "r²SCAN+rVV10 single point with independent-particle optics (56 atoms, 80 k-points, 1 k-point for the optics, 68 empty bands, spin-polarised): 5.5 min on 16 vCPUs (Intel Xeon).", "Together these used 3.1 vCPU-hours."]}}